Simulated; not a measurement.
{"title": "Ligand's decomposition on a metal, on bare Rh(111): first OMe is adsorbed alone; and in this step it breaks at its C–H bond", "sort": "ligand's decomposition on a metal", "process": "Steps of this sort occur in chemical vapour and atomic layer deposition. These molecules and this surface are one of many combinations that were calculated for comparison, and need not be a working process.", "equation": "OMe* → H₂C=O* + H*", "notation": "A star marks what is bound to the surface.", "surface": "bare Rh(111), carrying the product of MeOH → OMe* + H", "molecules": ["MeOH, methanol"], "series": [{"series": "on several surfaces: first OMe is adsorbed alone; and in this step it breaks at its C–H bond", "what_changes": "the surface", "here": "bare Rh(111)"}, {"series": "on bare Rh(111): first L is adsorbed alone; and in this step it breaks at its C–H bond", "what_changes": "the ligand L", "here": "OMe"}], "method": {"slab": "The slab was cut from the bulk crystal, with 4 atomic layers. The lowest 2 are held at the bulk's places. The cell has r²SCAN+rVV10's own lattice constants. For this record DFT relaxed all but the 32 held atoms of the slab's 69 (Rh₆₄CH₃O), in a periodic cell of 10.71 by 10.71 Å at 120° (0.99 nm²) that is 22.5 Å high.", "dft": "Plane-wave PAW DFT in our DFT code, with a cutoff of 540 eV (around which the plane waves fade out), a 3×3 mesh of k-points centred on Γ, Gaussian smearing of 0.2 eV and a dipole correction. Structures were converged on r²SCAN+rVV10's own forces, to 0.03 eV/Å unless a doubt says otherwise, by our optimiser, in which a learned potential only chooses the next point. Each energy is then a single point with a search for lower electronic states, magnetic ones included. That search keeps the metal's magnetic order.", "search": "Paths were searched with the potential PET-MAD (PET-MAD-S 1.6, learned from r²SCAN without spin), with D3(BJ) added. From 9 choices of reacting atoms it relaxed 193 poses with the bonds half made, tried to climb from 5 of them to saddles, and drove the bonds from 20 other starts, and found 20 paths, repeats included. The choices were of these sorts: with the ligand's H brought to a Rh atom bonded to one O and nine Rh; with the ligand's H brought to a Rh atom bonded to nine Rh. A second learned potential made 124 further searches for saddles. 8 of the lowest paths were then tried in DFT. The record gives one that runs downhill from the gas if there is one, and otherwise the lowest, preferring those without side reactions. Each saddle has a negative curvature in DFT, and was followed down on both sides. A lower path, or another reaction altogether, may exist.", "zero_point_terms": "They are harmonic, from the vibrations of 8 atoms at and around the reacting bonds, with all the others held. Each is for r²SCAN+rVV10's own states, and needn't suit a method whose value is between others."}, "known_errors": ["This sort of step passed our check against measurements. Against 3 measured barriers to breaking a C–H bond of an alkyl or of formate, on Cu and Al, with zero-point terms added, r²SCAN+rVV10 was off by 0.17 eV on average (16% of their mean size), and too low in each. On the same structures the error was 0.20 eV (19%) in rev-vdW-DF2, 0.23 eV (22%) in RPBE. Of 2 differences over 0.3 eV between those cases, r²SCAN+rVV10 had the right sign in 2, and was off by 0.21 eV (30%) on average. One reference rests on a desorption peak with an assumed prefactor, and no other bond or metal was checked.", "In 97 random steps of this kind, searched with one potential, a second search with twice the tries found a path more than 0.1 eV lower, or one with no barrier, in 16, where barriers averaged 0.9 eV. Three slower ones hadn't ended, and neither search can find a mechanism that wasn't among its routes.", "On our structures, mostly of non-metals, VASP's single points repeated 133 of r²SCAN+rVV10's barriers to 0.008 eV on average (1% of their mean size), and 159 reaction energies to 0.012 eV (1%). A finer k-mesh moved such values by under 0.01 eV on average (under 1%), and by 0.17 eV at most.", "Energies are electronic ones, extrapolated to no smearing, with no zero-point, thermal or entropy terms and no spin–orbit coupling. They hold for this slab and coverage, and the slab's size wasn't varied for this case."], "doubts": ["Some of these results are doubtful; see the notes after them."], "reacting_bonds": {"site_and_mechanism": "with the ligand's H brought to a Rh atom bonded to one O and nine Rh", "bonds_to_break": ["C65–H68"], "pairs_that_the_search_drew_together": ["H68–Rh56"], "bonds_free_to_break_or_stay": ["O66–Rh55", "O66–Rh56", "O66–Rh60"]}, "outcome": "One saddle was found on the path.", "values": [{"quantity": "barrier", "definition": "The energy of the saddle less that of the surface before the step. The path itself starts 0.17 eV above the latter, and no barrier between those two was calculated.", "eV": {"r²SCAN+rVV10": 0.58, "rev-vdW-DF2": 0.59, "RPBE": 0.7}, "agreement": "The slab's 2 methods with dispersion span 0.01 eV, or 2% of r²SCAN+rVV10's value.", "zero_point_term_to_add_eV": {"r²SCAN+rVV10": -0.16}}, {"quantity": "reverse barrier", "definition": "The energy of the saddle less that of the path's end.", "eV": {"r²SCAN+rVV10": 0.72, "rev-vdW-DF2": 0.69, "RPBE": 0.65}, "agreement": "The slab's 2 methods with dispersion span 0.03 eV, or 4% of r²SCAN+rVV10's value.", "zero_point_term_to_add_eV": {"r²SCAN+rVV10": 0.0}}, {"quantity": "reaction energy", "definition": "The energy of the path's end less that of the surface before the step. It's negative where the step releases energy. The product is the minimum in which this path ends, and may not be the lowest.", "eV": {"r²SCAN+rVV10": -0.15, "rev-vdW-DF2": -0.1, "RPBE": 0.04}, "zero_point_term_to_add_eV": {"r²SCAN+rVV10": -0.16}}], "rate_constants": {"about": "log₁₀ of rates in s⁻¹ over one saddle at one site, by harmonic transition-state theory. Each takes its method's energies, and r²SCAN+rVV10's quantum vibrations of the atoms that the zero-point terms cover, with those under 50 cm⁻¹ raised to that. The spread is that of the methods with dispersion. It isn't the whole error, since tunnelling, other paths, anharmonic motion and the other atoms' entropy are left out. None is given where a barrier is too low for the theory, or from a molecule that the method binds by under 3kT. They haven't been checked against measurements, and aren't rates of growth or etching.", "tables": [{"of": "From the surface before the step over the saddle.", "rates": [{"celsius": 100, "log10_per_second": {"r²SCAN+rVV10": 6.7, "rev-vdW-DF2": 6.5, "RPBE": 5.1}, "spread_in_decades": 0.2}, {"celsius": 200, "log10_per_second": {"r²SCAN+rVV10": 8.0, "rev-vdW-DF2": 7.8, "RPBE": 6.7}, "spread_in_decades": 0.2}, {"celsius": 300, "log10_per_second": {"r²SCAN+rVV10": 8.8, "rev-vdW-DF2": 8.6, "RPBE": 7.7}, "spread_in_decades": 0.2}, {"celsius": 400, "log10_per_second": {"r²SCAN+rVV10": 9.4, "rev-vdW-DF2": 9.2, "RPBE": 8.5}, "spread_in_decades": 0.2}]}, {"of": "Backwards from the path's end over the saddle.", "rates": [{"celsius": 100, "log10_per_second": {"r²SCAN+rVV10": 3.3, "rev-vdW-DF2": 3.7, "RPBE": 4.3}, "spread_in_decades": 0.4}, {"celsius": 200, "log10_per_second": {"r²SCAN+rVV10": 5.5, "rev-vdW-DF2": 5.8, "RPBE": 6.3}, "spread_in_decades": 0.3}, {"celsius": 300, "log10_per_second": {"r²SCAN+rVV10": 6.9, "rev-vdW-DF2": 7.2, "RPBE": 7.5}, "spread_in_decades": 0.3}, {"celsius": 400, "log10_per_second": {"r²SCAN+rVV10": 7.9, "rev-vdW-DF2": 8.1, "RPBE": 8.4}, "spread_in_decades": 0.2}]}]}, "notes": ["A separate search over sites and conformers found no product of this equation alone that lies more than 0.05 eV below this path's.", "In rev-vdW-DF2 the atoms' moments differ much from r²SCAN+rVV10's in the surface before the step, the saddle and the path's end.", "In RPBE the atoms' moments differ much from r²SCAN+rVV10's in the surface before the step, the saddle and the path's end."], "states": {"about": "All of these are r²SCAN+rVV10's, unless a key names another method. An atom's number is its place in the cell, and a bonded neighbour is any atom within about 1.3 times the sum of the covalent radii, which at a saddle can be a mere contact. Energies count from the surface before the step, with any arriving gas far away. An imaginary wavenumber is from DFT's curvature along a direction that the optimiser's model gave, so its size is a lower limit. Stiff vibrations are the harmonic ones above 1300 cm⁻¹, of the atoms around the reacting bonds alone. Atoms' moments are Hirshfeld's. A d band's centre is taken from 10 eV below the Fermi level to 5 eV above. The dipole is the whole cell's, and is positive where its positive end is on top.", "in_order": [{"state": "the surface before the step", "is": "a minimum", "energy_eV": 0.0, "lengths_Å": {"C65–H68": 1.09, "H68–Rh56": 3.5, "O66–Rh55": 2.13, "O66–Rh56": 2.13, "O66–Rh60": 2.13}, "stiff_vibrations_per_cm": [1445, 1470, 1471, 3004, 3090, 3092], "bonded_neighbours_Å": {"Rh55": "O66 2.13, 9 Rh at 2.61 to 2.74", "Rh56": "O66 2.13, 9 Rh at 2.61 to 2.74", "Rh60": "O66 2.13, 9 Rh at 2.61 to 2.74", "C65": "H69 1.09, H67 1.09, H68 1.09, O66 1.43", "O66": "C65 1.43, Rh55 2.13, Rh60 2.13, Rh56 2.13", "H68": "C65 1.09"}, "bader_charges_e": {"Rh55": 0.12, "Rh56": 0.12, "Rh60": 0.12, "C65": 0.52, "O66": -1.05, "H68": 0.03}, "moments_muB": {"cell": 1.35, "Rh55": -0.22, "Rh56": -0.22, "Rh60": -0.22, "C65": 0.0, "O66": -0.01, "H68": 0.0}, "work_function_eV": 4.65, "d_band_centres_from_the_fermi_level_eV": {"Rh55": -2.05, "Rh56": -2.05, "Rh60": -2.05}, "cell's_moment_by_method_muB": {"r²SCAN+rVV10": 1.4, "rev-vdW-DF2": 0.0, "RPBE": 0.0}, "dipole_e_Å": 0.32}, {"state": "the path's start", "is": "a minimum", "energy_eV": 0.17, "lengths_Å": {"C65–H68": 1.11, "H68–Rh56": 2.3, "O66–Rh55": 2.09, "O66–Rh56": 2.98, "O66–Rh60": 2.09}}, {"state": "the saddle", "is": "a saddle", "energy_eV": 0.58, "lengths_Å": {"C65–H68": 1.49, "H68–Rh56": 1.6, "O66–Rh55": 2.16, "O66–Rh56": 2.69, "O66–Rh60": 2.13}, "imaginary_wavenumber_per_cm": 787, "stiff_vibrations_per_cm": [1455, 2023, 2985, 3070], "bonded_neighbours_Å": {"Rh55": "O66 2.16, 9 Rh at 2.65 to 2.74", "Rh56": "H68 1.60, C65 2.23, 9 Rh at 2.66 to 2.75", "Rh60": "O66 2.13, 9 Rh at 2.64 to 2.73", "C65": "H67 1.09, H69 1.10, O66 1.38, Rh56 2.23", "O66": "C65 1.38, Rh60 2.13, Rh55 2.16", "H68": "Rh56 1.60"}, "bader_charges_e": {"Rh55": 0.13, "Rh56": 0.03, "Rh60": 0.14, "C65": 0.5, "O66": -1.01, "H68": 0.01}, "moments_muB": {"cell": 1.3, "Rh55": -0.18, "Rh56": -0.09, "Rh60": -0.16, "C65": 0.0, "O66": 0.0, "H68": 0.0}, "work_function_eV": 4.8, "dipole_e_Å": 0.23}, {"state": "the path's end", "is": "a minimum", "energy_eV": -0.15, "lengths_Å": {"C65–H68": 2.62, "H68–Rh56": 1.8, "O66–Rh55": 2.14, "O66–Rh56": 2.69, "O66–Rh60": 2.14}, "stiff_vibrations_per_cm": [1452, 2971, 3058], "bonded_neighbours_Å": {"Rh55": "O66 2.14, 9 Rh at 2.64 to 2.74", "Rh56": "H68 1.80, C65 2.06, 9 Rh at 2.71 to 2.78", "Rh60": "O66 2.14, 9 Rh at 2.64 to 2.74", "C65": "H67 1.09, H69 1.09, O66 1.38, Rh56 2.06", "O66": "C65 1.38, Rh60 2.14, Rh55 2.14", "H68": "Rh56 1.80, Rh52 1.85, Rh53 1.86"}, "bader_charges_e": {"Rh55": 0.14, "Rh56": 0.1, "Rh60": 0.14, "C65": 0.49, "O66": -1.0, "H68": -0.16}, "moments_muB": {"cell": 1.32, "Rh55": -0.17, "Rh56": -0.13, "Rh60": -0.17, "C65": 0.01, "O66": 0.0, "H68": 0.0}, "work_function_eV": 5.02, "dipole_e_Å": 0.11, "other_bonds_since_the_reactants": "Rh52–H68, Rh53–H68 and Rh56–C65 formed"}]}, "structures": {"about": "Positions in Å of the reacting groups and the atoms that hold them, with the vacuum along +z. The slab is periodic in its plane, so two bonded atoms may be printed a cell apart. The minima and saddles are r²SCAN+rVV10's.", "the path's start": "Rh52 1.33 3.87 12.49; Rh53 2.67 6.19 12.49; Rh55 5.38 1.55 12.56; Rh56 3.97 3.89 12.48; Rh60 6.70 3.84 12.56; C65 5.23 3.17 15.18; O66 6.09 2.67 14.18; H67 5.77 3.90 15.79; H68 4.34 3.68 14.75; H69 4.88 2.35 15.80", "the saddle": "Rh52 1.32 3.87 12.50; Rh53 2.67 6.20 12.49; Rh55 5.39 1.54 12.55; Rh56 3.98 3.88 12.62; Rh60 6.71 3.84 12.54; C65 4.75 3.49 14.67; O66 5.87 2.83 14.22; H67 4.97 4.49 15.06; H68 3.39 3.61 14.08; H69 4.23 2.87 15.41", "the path's end": "Rh52 1.32 3.85 12.52; Rh53 2.68 6.21 12.52; Rh55 5.40 1.54 12.55; Rh56 4.02 3.86 12.64; Rh60 6.73 3.83 12.55; C65 4.75 3.44 14.53; O66 5.91 2.77 14.22; H67 4.94 4.39 15.04; H68 2.66 4.64 13.52; H69 4.02 2.80 15.04"}, "notes_on_the_results": {"doubts": ["In r²SCAN+rVV10 this slab is slightly lower with weak magnetic moments, which are probably an artefact of the functional."]}, "run_times": ["search for the lowest product with the learned potential PET-MAD and D3(BJ), 2 runs (69 to 70 atoms): 270 to 276 s each on 16 vCPUs (AMD EPYC).", "first guesses at the step's saddles with the learned potential PET-MAD and D3(BJ), 2 runs (69 to 70 atoms): 318 to 322 s each on 16 vCPUs (AMD EPYC).", "relaxations with a learned potential, and not DFT, 2 runs (69 atoms): 26 to 37 s each on one shared H100.", "checks of the proposed structures with the learned potential PET-MAD and D3(BJ), 3 runs (69 to 70 atoms): 22 to 42 s each on 8 vCPUs (AMD EPYC).", "r²SCAN+rVV10 relaxation in our DFT code, with the learned potential PET-MAD choosing the steps, 11 runs (64 to 69 atoms): 115 to 1,185 s each on 16 vCPUs (AMD EPYC, Intel Xeon).", "r²SCAN+rVV10 single point in our DFT code, with a search for lower electronic states, 14 runs (64 to 69 atoms): 379 to 1,729 s each on 16 vCPUs (AMD EPYC, Intel Xeon).", "r²SCAN+rVV10 relaxation of a molecule in our DFT code, with the learned potential PET-MAD choosing the steps (6 atoms): 16 s on 8 vCPUs (AMD EPYC).", "r²SCAN+rVV10 single point of a molecule in our DFT code, with a search for lower electronic states (6 atoms): 18 s on 8 vCPUs (AMD EPYC).", "search for the step's paths with the learned potential PET-MAD and D3(BJ) (69 atoms): 1,708 s on 16 vCPUs (AMD EPYC).", "searches for saddles and their ends with a learned potential, and not DFT, 3 runs (69 atoms): 4 to 38 s each on one shared H100.", "turning groups about their bonds, with no energies: 2 s on 4 vCPUs (AMD EPYC).", "r²SCAN+rVV10 search for saddles and their ends in our DFT code, with the learned potential PET-MAD choosing the steps (69 atoms): 8,181 s on 16 vCPUs (AMD EPYC).", "rev-vdW-DF2 single point in our DFT code, with a search for lower electronic states (69 atoms): 301 s on 16 vCPUs (AMD EPYC).", "RPBE single point in our DFT code, with a search for lower electronic states (69 atoms): 483 s on 16 vCPUs (Intel Xeon).", "rev-vdW-DF2 single points on 2 structures in our DFT code, with a search for lower electronic states (69 atoms): 727 s on 16 vCPUs (Intel Xeon).", "RPBE single points on 2 structures in our DFT code, with a search for lower electronic states (69 atoms): 570 s on 16 vCPUs (Intel Xeon).", "r²SCAN+rVV10 force constants by finite differences in our DFT code, 3 runs (69 atoms): 2,821 to 4,209 s each on 16 vCPUs (AMD EPYC, Intel Xeon)."]}